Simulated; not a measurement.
{"formula": "TlSrScBr6", "space_group": "P-31c", "property": "Bader charges", "method": {"name": "r²SCAN+rVV10, with Bader's analysis of the density", "program": "our DFT code", "known_error": "In our tests on over 100 crystals, our DFT code's and VASP's mean charges of an element differed by 0.01 e in the median, and by about 0.3 e at most, in perchlorates, where our DFT code's match a calculation with all the electrons."}, "notes": ["A Bader charge is not an oxidation state: in a salt it's usually smaller, and in an alloy it also counts how the atoms share the space.", "Our own script averages the atoms' charges, and gives any maximum of the density on a bond between two like atoms of a non-metal or metalloid to those atoms.", "The values leave out spin–orbit coupling.", "The remaining notes are on the crystal's structure and ground state.", "The gap of a halide in r²SCAN+rVV10 is typically 25 to 35% too narrow, by our tests."], "values": {"mean_charges_e": {"Tl": 0.73, "Sr": 1.59, "Sc": 1.93, "Br": -0.71}, "mean_basin_volumes_Å3": {"Tl": 33.0, "Sr": 19.7, "Sc": 10.4, "Br": 41.4}}, "structure": {"cell": {"a": 7.471, "c": 13.187}, "sites": [["Tl", "2b", 0, 0, 0], ["Sr", "2c", "1/3", "2/3", 0.25], ["Sc", "2d", "2/3", "1/3", 0.25], ["Br", "12i", 0.0378, 0.3873, 0.6314]], "relaxed_in": "r²SCAN+rVV10", "starting_structure": "a calculated one from the Alexandria database"}, "ground_state": {"method": "r²SCAN+rVV10", "program": "our DFT code", "energy_above_hull_meV_per_atom": 50, "magnetic_order": "none"}, "notes_on_the_results": {"notes": ["The basins leave out 2% of the cell, where the density is under 0.001 electrons per bohr³."]}, "run_times": {"this_property": ["Our DFT code, r²SCAN+rVV10 single point with Bader charges (18 atoms, 75 k-points): 15 s on 16 vCPUs (Intel Xeon)."]}}